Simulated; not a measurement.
{"formula": "CrMn2Co", "space_group": "P4/mmm", "property": "magnetic ground state among collinear orders", "method": {"name": "r²SCAN", "program": "dft", "known_error": "On metals of V to Ni other than oxides and halides in our tests, it told rightly whether a magnet has a net moment or is an antiferromagnet in 82 of 96, made strong magnets' net moments 14% too large on average, and gave moments to 13 of 22 that have no magnetic order. Its competing phases and elements may have used any of our builds. Put on one zero, their energies agreed within 0.13 meV per atom in nine of ten, but about one magnetic run in fifty ended in another state."}, "notes": ["The moments are spins alone, and a site's is that within a sphere whose radius is about 0.4 of its atom's shortest bond.", "The polarisation is averaged over about 0.1 eV.", "Moments that are too large can reverse the polarisation's sign, as they do in iron.", "r²SCAN puts the magnetic metals Cr, Fe and Co too low in energy beside many of their compounds, so one that has been made can seem unstable, most of all where that element is among its competing phases.", "In our tests r²SCAN made most magnetic metals' net moments too large, a few by over half. A weak moment can be several times too large, and even a large one may not be real.", "r²SCAN's large moments on Mn made several metals' volumes over 5% too large in our tests."], "caution": "Some of these results are doubtful; see the notes after them.", "values": {"magnetic_order": "ferrimagnetic", "kind_of_order_is_decided_in_this_method": true, "net_moment_μB_per_formula_unit": 5.01, "magnetisation_T": 1.16, "site_moments_μB": {"Cr": -2.82, "Mn": 3.26, "Co": 1.69}, "spin_polarisation_at_fermi_level_percent": 87, "list_of_orders": [{"order": "the ground state's order (spins opposed in none of the Co–Mn pairs at 2.50 Å, all of the Cr–Mn pairs at 2.57 Å and all of the Co–Cr pairs at 2.88 Å)", "energy_meV_per_magnetic_atom": 0}, {"order": "spins opposed in half of the Co–Mn pairs at 2.50 Å, all of the Cr–Mn pairs at 2.57 Å and half of the Co–Cr pairs at 2.88 Å", "energy_meV_per_magnetic_atom": 159}, {"order": "spins opposed in half of the Co–Mn pairs at 2.50 Å, half of the Cr–Mn pairs at 2.57 Å and half of the Co–Cr pairs at 2.88 Å", "energy_meV_per_magnetic_atom": 372}]}, "structure": {"cell": {"a": 2.955, "c": 5.765}, "sites": [["Cr", "1a", 0, 0, 0], ["Mn", "2h", 0.5, 0.5, 0.2608], ["Co", "1b", 0, 0, 0.5]], "relaxed_in": "r²SCAN", "starting_structure": "a calculated one from the Alexandria database"}, "ground_state": {"method": "r²SCAN", "program": "dft", "energy_above_hull_meV_per_atom": 12}, "notes_on_the_results": {"notes": ["By their coarse meshes of k-points, the list's energies can be several meV off.", "Another structure of this formula, one from the Materials Project in space group Fm-3m, lies 9 meV per atom below the crystal.", "Spins are parallel out to 2.50 Å, and opposed in all of the Cr–Mn pairs at 2.57 Å and in none of the Mn–Mn pairs at 2.76 Å.", "This is the lowest state found from 19 collinear starts. The list's distances and energies, per Cr or Mn or Co atom, are from rougher runs with fewer k-points, on the structure relaxed from parallel spins. Some spins of a parallel start turned over by themselves, so there is no relaxed parallel state to compare with. The list leaves out further states, from +373 up.", "It isn't a half-metal: the minority spin has a gap of 0.13 eV, but the Fermi level lies 0.12 eV below it."]}}